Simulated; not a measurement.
{"formula": "SrNdAgSe2S", "space_group": "Cmcm", "property": "effective masses", "method": {"name": "r²SCAN+rVV10 without spin–orbit coupling or phonons, as the bare bands' conductivity masses, averaged over each edge's carriers at 300 K", "program": "Our DFT code and BoltzTraP2 26.3.1", "known_error": "We have no test with 4f electrons in the core, and in our tests against HSE06 with spin–orbit coupling, r²SCAN's mean masses were 8% off for the electrons of 12 semiconductors and 13% off for the holes of nine, which were mostly too light."}, "notes": ["A carrier's mass is the harmonic mean over directions.", "The distance to the next band is the least at one k-point, among the states within 0.1 eV of the edge.", "Real 4f levels, which are left out, can lie within the gap, and then take the place of a band edge.", "Coordinates of k are in the reciprocal axes of the conventional cell.", "The remaining notes are on the crystal's structure and ground state.", "Nd is calculated as trivalent, with its 4f electrons held in the core, so their moment and levels are left out. Its PAW file is pslibrary's, regenerated with an added f projector that was set by agreement with VASP.", "r²SCAN+rVV10 puts Cu's and Ag's filled d levels too high, so such a compound's gap is typically 0.6 to 1.1 eV too narrow, and can close."], "structure": {"cell": {"a": 4.199, "b": 13.637, "c": 10.586}, "sites": [["Ag", "4c", 0, 0.4766, 0.25], ["Sr", "4c", 0, 0.7427, 0.25], ["Nd", "4a", 0, 0, 0], ["Se", "8f", 0, 0.3531, 0.0608], ["S", "4c", 0, 0.0853, 0.25]], "relaxed_in": "r²SCAN+rVV10", "starting_structure": "a calculated one from the Open Quantum Materials Database"}, "values": {"electron_mass_mₑ": 0.67, "electron_masses_by_direction_mₑ": {"along a": 0.41, "along b": 0.87, "along c": 1.1}, "electron_density_of_states_mass_mₑ": 0.72, "effective_density_of_conduction_states_at_300_K_per_cm3": 1.5e+19, "conduction_bottom_at": "zone-boundary point k = (0, 1, 0)", "distance_to_the_next_conduction_band_eV": 0.24, "hole_mass_mₑ": 0.83, "hole_masses_by_direction_mₑ": {"along a": 0.66, "along c": 0.91, "along b": 0.99}, "hole_density_of_states_mass_mₑ": 0.92, "effective_density_of_valence_states_at_300_K_per_cm3": 2.2e+19, "valence_top_at": "Γ", "distance_to_the_next_valence_band_eV": 0.0}, "ground_state": {"method": "r²SCAN+rVV10", "program": "our DFT code", "energy_above_hull_meV_per_atom": 11, "magnetic_order_without_4f_moments": "none"}, "run_times": {"this_property": ["Our DFT code, r²SCAN+rVV10 single point with band energies, 6 runs (12 atoms, 48 k-points): from 7 s (bands at 112 k-points) to 30 s (bands at 320 k-points) on 16 vCPUs, summing to 1.7 min.", "BoltzTraP2, band interpolation and Boltzmann transport (12 atoms, 6 bands, 513 irreducible k-points): 14 s on 4 vCPUs (AMD EPYC).", "Together these used 28 vCPU-minutes."]}}